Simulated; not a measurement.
{"series": "Ions by the loss of X from IrClX2, in the gas", "what_changes": "the ligand X", "about": "These values are gathered from the members' own records, and the series may have further members that aren't given here. A pair of members is compared in the methods that have both. The methods disagree on it if two put it in opposite orders, each by more than any stated margin, and it's otherwise too close to tell if one is within that margin. Signs are counted likewise. A percentage is null where the mean size is within the margin. Agreement between methods doesn't show that they're right.", "quantities": [{"quantity": "the threshold at 0 K of dissociative attachment, with the electron on what is lost, in eV", "methods_and_checks": ["A threshold is the least energy that an electron has to bring for the parts at rest, with no barrier or resonance calculated, and a negative one means that the step gives out energy. Single points in PySCF, in a triple-zeta basis with diffuse functions (quadruple zeta for CCSD(T)), on ωB97X-D3(BJ) structures, with a shared spin–orbit shift and, unless the value is vertical, zero-point energy. A member may never have been made. Each ion has the lowest form that any start reached. Other isomers weren't searched for, and may lie lower. Thresholds of attachment aren't checked against measurements."], "members": [{"member": "e⁻ + IrH2Cl → IrHCl + H⁻ (X = H)", "ωB97M-V": 2.27, "PBE0-D3(BJ)": 2.44, "r²SCAN-D4": 2.5, "B2GP-PLYP-D3(BJ)": 2.57, "CCSD(T)": 2.44}, {"member": "e⁻ + IrF2Cl → IrFCl + F⁻ (X = F)", "ωB97M-V": -0.08, "PBE0-D3(BJ)": 0.11, "r²SCAN-D4": 0.26, "B2GP-PLYP-D3(BJ)": -0.08, "CCSD(T)": -0.09}, {"member": "e⁻ + IrClBr2 → IrClBr + Br⁻ (X = Br)", "ωB97M-V": -1.42, "PBE0-D3(BJ)": -1.11, "r²SCAN-D4": -1.02, "B2GP-PLYP-D3(BJ)": -1.09, "CCSD(T)": -1.27}], "agreement": {"margin": 0.05, "all methods": {"on_each_member's_sign": {"agree": 2, "disagree": 1}, "on_each_pair's_order": {"agree": 3, "disagree": 0}}, "PBE0-D3(BJ) against ωB97M-V": {"on_each_member's_sign": {"agree": 2, "disagree": 1}, "on_each_pair's_order": {"agree": 3, "disagree": 0}, "mean_difference": 0.223, "mean_absolute_difference_as_percent_of_the_mean_size": 17.8, "mean_absolute_difference_in_changes_between_members_as_percent_of_their_mean_size": 3.8}, "r²SCAN-D4 against ωB97M-V": {"on_each_member's_sign": {"agree": 2, "disagree": 1}, "on_each_pair's_order": {"agree": 3, "disagree": 0}, "mean_difference": 0.323, "mean_absolute_difference_as_percent_of_the_mean_size": 25.7, "mean_absolute_difference_in_changes_between_members_as_percent_of_their_mean_size": 4.6}, "B2GP-PLYP-D3(BJ) against ωB97M-V": {"on_each_member's_sign": {"agree": 3, "disagree": 0}, "on_each_pair's_order": {"agree": 3, "disagree": 0}, "mean_difference": 0.21, "mean_absolute_difference_as_percent_of_the_mean_size": 16.7, "mean_absolute_difference_in_changes_between_members_as_percent_of_their_mean_size": 8.9}, "CCSD(T) against ωB97M-V": {"on_each_member's_sign": {"agree": 3, "disagree": 0}, "on_each_pair's_order": {"agree": 3, "disagree": 0}, "mean_difference": 0.103, "mean_absolute_difference_as_percent_of_the_mean_size": 8.8, "mean_absolute_difference_in_changes_between_members_as_percent_of_their_mean_size": 4.9}}}, {"quantity": "the threshold at 0 K of dissociative ionisation, in eV", "methods_and_checks": ["A threshold is the least energy that an electron has to bring for the parts at rest, with no barrier or resonance calculated, and a negative one means that the step gives out energy. Single points in PySCF, in a triple-zeta basis with diffuse functions (quadruple zeta for CCSD(T)), on ωB97X-D3(BJ) structures, with a shared spin–orbit shift and, unless the value is vertical, zero-point energy. A member may never have been made. Each ion has the lowest form that any start reached. Other isomers weren't searched for, and may lie lower. The check that follows covers only the members that are marked as within it. On 16 measured thresholds of dissociative ionisation (of halomethanes, three hydrides and three carbonyls), ωB97M-V is off by a mean of 0.25 eV (2.1%), which passes the limit of 3% that was set beforehand, as do its trends."], "members": [{"member": "e⁻ + IrH2Cl → IrHCl⁺ + H + 2 e⁻ (X = H)", "ωB97M-V": 12.09, "PBE0-D3(BJ)": 11.99, "r²SCAN-D4": 12.1, "B2GP-PLYP-D3(BJ)": 12.13, "CCSD(T)": 12.19}, {"member": "e⁻ + IrF2Cl → IrFCl⁺ + F + 2 e⁻ (X = F)", "ωB97M-V": 13.54, "PBE0-D3(BJ)": 13.34, "r²SCAN-D4": 13.52, "B2GP-PLYP-D3(BJ)": 13.43, "CCSD(T)": 13.46}, {"member": "e⁻ + IrClBr2 → IrClBr⁺ + Br + 2 e⁻ (X = Br)", "note": "The triplet of IrClBr⁺ lies too close to its quintet to be sure of its spin.", "ωB97M-V": 11.72, "PBE0-D3(BJ)": 11.74, "r²SCAN-D4": 11.84, "B2GP-PLYP-D3(BJ)": 11.82, "CCSD(T)": 11.79}], "agreement": {"margin": 0.05, "all methods": {"on_each_member's_sign": {"agree": 3, "disagree": 0}, "on_each_pair's_order": {"agree": 3, "disagree": 0}}, "PBE0-D3(BJ) against ωB97M-V": {"on_each_member's_sign": {"agree": 3, "disagree": 0}, "on_each_pair's_order": {"agree": 3, "disagree": 0}, "mean_difference": -0.0933, "mean_absolute_difference_as_percent_of_the_mean_size": 0.9, "mean_absolute_difference_in_changes_between_members_as_percent_of_their_mean_size": 12.1}, "r²SCAN-D4 against ωB97M-V": {"on_each_member's_sign": {"agree": 3, "disagree": 0}, "on_each_pair's_order": {"agree": 3, "disagree": 0}, "mean_difference": 0.0367, "mean_absolute_difference_as_percent_of_the_mean_size": 0.4, "mean_absolute_difference_in_changes_between_members_as_percent_of_their_mean_size": 7.7}, "B2GP-PLYP-D3(BJ) against ωB97M-V": {"on_each_member's_sign": {"agree": 3, "disagree": 0}, "on_each_pair's_order": {"agree": 3, "disagree": 0}, "mean_difference": 0.01, "mean_absolute_difference_as_percent_of_the_mean_size": 0.7, "mean_absolute_difference_in_changes_between_members_as_percent_of_their_mean_size": 11.5}, "CCSD(T) against ωB97M-V": {"on_each_member's_sign": {"agree": 3, "disagree": 0}, "on_each_pair's_order": {"agree": 3, "disagree": 0}, "mean_difference": 0.03, "mean_absolute_difference_as_percent_of_the_mean_size": 0.7, "mean_absolute_difference_in_changes_between_members_as_percent_of_their_mean_size": 9.9}}}, {"quantity": "the threshold at 0 K of dissociative attachment, with the electron on what remains, in eV", "methods_and_checks": ["A threshold is the least energy that an electron has to bring for the parts at rest, with no barrier or resonance calculated, and a negative one means that the step gives out energy. Single points in PySCF, in a triple-zeta basis with diffuse functions (quadruple zeta for CCSD(T)), on ωB97X-D3(BJ) structures, with a shared spin–orbit shift and, unless the value is vertical, zero-point energy. A member may never have been made. Each ion has the lowest form that any start reached. Other isomers weren't searched for, and may lie lower. Thresholds of attachment aren't checked against measurements."], "members": [{"member": "e⁻ + IrH2Cl → IrHCl⁻ + H (X = H)", "note": "The spin–orbit shift, which is only rough for a transition metal's ions, is 0.38 eV for this value.", "ωB97M-V": 0.31, "PBE0-D3(BJ)": 0.42, "r²SCAN-D4": 0.5, "B2GP-PLYP-D3(BJ)": 0.38, "CCSD(T)": 0.44}, {"member": "e⁻ + IrF2Cl → IrFCl⁻ + F (X = F)", "ωB97M-V": 0.49, "PBE0-D3(BJ)": 0.6, "r²SCAN-D4": 0.87, "B2GP-PLYP-D3(BJ)": 0.43, "CCSD(T)": 0.39}, {"member": "e⁻ + IrClBr2 → IrClBr⁻ + Br (X = Br)", "ωB97M-V": -1.3, "PBE0-D3(BJ)": -0.84, "r²SCAN-D4": -0.62, "B2GP-PLYP-D3(BJ)": -0.97, "CCSD(T)": -1.13}], "agreement": {"margin": 0.05, "all methods": {"on_each_member's_sign": {"agree": 3, "disagree": 0}, "on_each_pair's_order": {"agree": 2, "disagree": 0, "too_close_to_tell": 1}}, "PBE0-D3(BJ) against ωB97M-V": {"on_each_member's_sign": {"agree": 3, "disagree": 0}, "on_each_pair's_order": {"agree": 3, "disagree": 0}, "mean_difference": 0.227, "mean_absolute_difference_as_percent_of_the_mean_size": 32.4, "mean_absolute_difference_in_changes_between_members_as_percent_of_their_mean_size": 19.6}, "r²SCAN-D4 against ωB97M-V": {"on_each_member's_sign": {"agree": 3, "disagree": 0}, "on_each_pair's_order": {"agree": 3, "disagree": 0}, "mean_difference": 0.417, "mean_absolute_difference_as_percent_of_the_mean_size": 59.5, "mean_absolute_difference_in_changes_between_members_as_percent_of_their_mean_size": 27.4}, "B2GP-PLYP-D3(BJ) against ωB97M-V": {"on_each_member's_sign": {"agree": 3, "disagree": 0}, "on_each_pair's_order": {"agree": 2, "disagree": 0, "too_close_to_tell": 1}, "mean_difference": 0.113, "mean_absolute_difference_as_percent_of_the_mean_size": 21.9, "mean_absolute_difference_in_changes_between_members_as_percent_of_their_mean_size": 21.8}, "CCSD(T) against ωB97M-V": {"on_each_member's_sign": {"agree": 3, "disagree": 0}, "on_each_pair's_order": {"agree": 2, "disagree": 0, "too_close_to_tell": 1}, "mean_difference": 0.0667, "mean_absolute_difference_as_percent_of_the_mean_size": 19.0, "mean_absolute_difference_in_changes_between_members_as_percent_of_their_mean_size": 15.1}}}]}